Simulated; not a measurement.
{"formula": "Li4DySc3Se8", "space_group": "R-3m", "property": "effective masses", "method": {"name": "r²SCAN without spin–orbit coupling or phonons, as the bare bands' conductivity masses, averaged over each edge's carriers at 300 K", "program": "Our DFT code and BoltzTraP2 26.3.1", "known_error": "We have no test with 4f electrons in the core, and in our tests against HSE06 with spin–orbit coupling, r²SCAN's mean masses were 8% off for the electrons of 12 semiconductors and 13% off for the holes of nine, which were mostly too light."}, "notes": ["A carrier's mass is the harmonic mean over directions.", "The distance to the next band is the least at one k-point, among the states within 0.1 eV of the edge.", "Real 4f levels, which are left out, can lie within the gap, and then take the place of a band edge.", "Spin–orbit coupling splits a degenerate valence top, and can make the holes' density-of-states mass lighter.", "The calculated cell is nearly 4 copies of a smaller one. That folds the bands, so the next band can be the same one, brought from another wavevector.", "The remaining notes are on the crystal's structure and ground state.", "Dy is calculated as trivalent, with its 4f electrons held in the core, so their moment and levels are left out. Its PAW file is pslibrary's, regenerated with an added f projector that was set by agreement with VASP.", "The gap in r²SCAN is typically 20 to 30% too narrow, by our tests."], "values": {"electron_mass_mₑ": 0.67, "electron_masses_by_direction_mₑ": {"in the ab plane": 0.59, "along c": 0.92}, "electron_density_of_states_mass_mₑ": 1.2, "effective_density_of_conduction_states_at_300_K_per_cm3": 3.5e+19, "distance_to_the_next_conduction_band_eV": 0.0, "hole_mass_mₑ": 0.68, "hole_masses_by_direction_mₑ": {"in the ab plane": 0.56, "along c": 1.2}, "hole_density_of_states_mass_mₑ": 1.8, "effective_density_of_valence_states_at_300_K_per_cm3": 6e+19, "distance_to_the_next_valence_band_eV": 0.0}, "structure": {"cell": {"a": 7.821, "c": 19.265}, "sites": [["Li", "3a", 0, 0, 0], ["Li", "9e", 0.5, 0, 0], ["Dy", "3b", 0, 0, 0.5], ["Sc", "9d", 0.5, 0, 0.5], ["Se", "6c", 0, 0, 0.2464], ["Se", "18h", 0.1614, 0.8386, 0.0849]], "relaxed_in": "r²SCAN", "starting_structure": "a calculated one from the Alexandria database"}, "ground_state": {"method": "r²SCAN", "program": "our DFT code", "energy_above_hull_meV_per_atom": 8, "magnetic_order_without_4f_moments": "none"}, "notes_on_the_results": {"notes": ["Two bands meet at the conduction bottom, to within 5 meV.", "Two bands meet at the valence top, to within 5 meV."]}, "run_times": {"this_property": ["Our DFT code, r²SCAN single point with band energies, 2 runs (16 atoms, 3×3×3 k-mesh): 12 s (bands at 1 k-point) and 20 s (bands at 28 k-points) on 4 vCPUs (Intel Xeon).", "Our DFT code, r²SCAN single point with band energies, 5 runs (16 atoms, 3×3×3 k-mesh): from 14 s to 37 s (both of those: bands at 320 k-points) on 16 vCPUs, summing to 2.2 min.", "BoltzTraP2, band interpolation and Boltzmann transport (16 atoms, 6 bands, 643 irreducible k-points): 18 s on 4 vCPUs (AMD EPYC).", "Together these used 38 vCPU-minutes."]}}